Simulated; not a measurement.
{"formula": "Rb3Gd(PO4)2", "space_group": "P-3m1", "property": "band gap", "method": {"name": "HSE06, without phonons or spin–orbit coupling", "program": "dft", "known_error": "In our tests on 19 crystals other than halides to which it gave over 6 eV, HSE06 missed the measured gap, mostly an edge of absorption, by 0.65 eV on average, and was usually too narrow."}, "notes": ["The least direct gap is taken within one spin.", "HSE06 with spin–orbit coupling isn't set up here for magnets.", "The remaining notes are on the crystal's structure and ground state.", "r²SCAN can choose the wrong magnetic order, or give one to a crystal that really has none."], "caution": "The crystal's structure or ground state is in some doubt; see the notes after the results.", "values": {"band_gap_eV": 6.42, "gap_type": "indirect", "valence_top_at": "K", "conduction_bottom_at": "Γ", "least_direct_gap_eV": 6.55, "least_direct_gap_at": "Γ", "band_gap_with_spin_orbit_eV": null}, "structure": {"cell": {"a": 5.752, "c": 8.078}, "sites": [["Rb", "1a", 0, 0, 0], ["Rb", "2d", "1/3", "2/3", 0.2536], ["Gd", "1b", 0, 0, 0.5], ["P", "2d", "1/3", "2/3", 0.7309], ["O", "2d", "1/3", "2/3", 0.9181], ["O", "6i", 0.1871, 0.8129, 0.6635]], "relaxed_in": "r²SCAN", "starting_structure": "a calculated one, made by putting other elements into a structure from the Materials Project or the Crystallography Open Database and relaxing it with the learned potential PET-OMat"}, "ground_state": {"method": "r²SCAN", "program": "dft", "energy_above_hull_meV_per_atom": 0, "band_gap_eV": 4.6, "magnetic_order": "ferromagnetic", "kind_of_order_is_decided_in_this_method": false}, "notes_on_the_results": {"notes": ["Both edges belong to the majority spin.", "The remaining notes are on the crystal's structure and ground state.", "The magnetic order is undecided, since the lowest states are too close to rank with confidence."]}, "run_times": {"this_property": ["HSE06 single point with band energies (14 atoms, 36 k-points, bands at 3 k-points, spin-polarised): 19 s on 16 vCPUs (AMD EPYC)."]}}